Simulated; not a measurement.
{"formula": "Na4Au2BiAs", "space_group": "Amm2", "property": "refractive index and optical absorption", "method": {"name": "r²SCAN by independent particles, moved to HSE06's gap, without excitons, local fields, phonons or spin–orbit coupling", "program": "dft", "known_error": "In our tests on 54 crystals with direct gaps over 1.2 eV, it missed the refractive index measured below the gap by 3% on average, while Abbe numbers were about a quarter too high, and absorption near the edge was often only half the measured."}, "notes": ["If p, d or f levels of Au and Bi form a band edge, spin–orbit coupling mixes them, which can brighten a weak or forbidden transition, though not one that parity forbids, and can shrink the spread between polarisations.", "The onsets share the error of HSE06's gap. In our tests on 56 compounds of Tl, Pb or Bi, HSE06 without spin–orbit coupling missed the measured gap by 0.5 eV on average, and was usually too wide.", "Coordinates of k are in the reciprocal axes of the conventional cell.", "The remaining notes are on the crystal's structure and ground state.", "The ground state's two gaps alone don't show whether spin–orbit coupling has inverted the bands.", "Without spin–orbit coupling, the gap in r²SCAN of a compound of Pb, Bi or Po can be far wider than the real one, as it is in PbTe and Bi₂Te₃.", "With spin–orbit coupling a gap in r²SCAN is usually too narrow, unless the bands are inverted, so it needn't be nearer the real one than the gap without."], "caution": "Some of these results are doubtful; see the notes after them.", "structure": {"cell": {"a": 5.787, "b": 9.127, "c": 7.46}, "sites": [["Na", "4d", 0, 0.1744, 0], ["Na", "4e", 0.5, 0.1868, 0.315], ["Au", "4c", 0.2502, 0, 0.688], ["Bi", "2a", 0, 0, 0.3711], ["As", "2b", 0.5, 0, 0.9632]], "relaxed_in": "r²SCAN", "starting_structure": "a calculated one from the Open Quantum Materials Database"}, "values": {"refractive_index_at_long_wavelengths": 3.76, "electronic_permittivity": 14.1, "refractive_index_at_589_nm": 3.95, "refractive_index_at_589_nm_by_polarisation": {"along a": 3.09, "along b": 3.36, "along c": 5.25}, "birefringence_at_long_wavelengths": 1.684, "birefringence_at_589_nm": 2.157, "abbe_number": null, "onset_of_direct_absorption_at_1_per_μm_eV": 0.97, "onset_above_band_gap_eV": 0.25, "onset_of_direct_absorption_at_10_per_μm_eV": 1.13, "direct_absorption_at_589_nm_per_μm": 37, "efficiency_of_an_ideal_solar_cell_0.5_μm_thick_by_direct_absorption_percent": 21.0}, "ground_state": {"method": "r²SCAN", "program": "dft", "energy_above_hull_meV_per_atom": 11, "magnetic_order": "none"}, "notes_on_the_results": {"notes": ["Every transition is moved up by 0.14 eV, which makes the least direct gap 0.74 eV, as in HSE06. The band gap in HSE06 is 0.72 eV, and without phonons nothing is absorbed between the two.", "The transition across r²SCAN's least direct gap, at the zone-boundary point k = (0, 1, 0), is weak: its Kane energy 2|p|²/m is 0.77 eV, as a mean over polarisations (0.00 along a, 2.3 along b and 0.00 along c). The first transition at that point whose mean Kane energy is 1 eV or more lies 0.34 eV higher.", "Some polarisation reaches 1 per μm at 0.77 eV, and at 1.38 eV all of them do, a spread of 0.61 eV. By axis, it is first reached at 0.96 eV along a, 0.77 eV along b and 1.38 eV along c.", "Up to 8 eV, the mean ε₂, smoothed by 0.1 eV, has peaks of 15 at 1.3 eV and 15 at 3.0 eV.", "Light of 589 nm lies above the direct gap, so the index there is the real part of a complex one, which we haven't tested and which can change fast with the wavelength. The mean index doesn't rise from 656 nm to 486, where it is 3.82 and 3.35, so it has no Abbe number.", "Sunlight (AM1.5G) offers 59.8 mA/cm² above the band gap of 0.72 eV, of which a film 500 nm thick on a mirror, with no reflection at its front, absorbs 52.2. With only the radiative loss of a perfect absorber with that gap, a film's efficiency would be 21.0%.", "Spin–orbit coupling, which is left out, narrows the least direct gap by 0.25 eV, and may move the onsets by as much. A solar cell's efficiency could be far from this one.", "Spin–orbit coupling may invert these bands, which would make this spectrum's edge false."]}, "run_times": {"this_property": ["HSE06 single point with band energies (8 atoms, 105 k-points, bands at 8 k-points): 33 s on 16 vCPUs (Intel Xeon).", "r²SCAN single point with independent-particle optics (8 atoms, 150 k-points, 75-point k-mesh for the optics, 89 bands, k·p interpolation between the k-points): 59 s on 4 vCPUs (Intel Xeon).", "r²SCAN single point with independent-particle optics (8 atoms, 150 k-points, 1 k-point for the optics, 13 empty bands): 28 s on 4 vCPUs (Intel Xeon).", "Together these used 15 vCPU-minutes."]}}